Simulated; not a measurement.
{"formula": "Nd4InSbS9", "space_group": "P4_32_12", "property": "the gap and the moments in a hybrid functional", "method": {"name": "a hybrid functional, starting from the crystal as relaxed in r²SCAN", "program": "dft", "settings": {"hybrid": "r2SCAN0"}, "run_in": "r²SCAN0", "as_run": ["The DFT code calculated the crystal as relaxed in r²SCAN, with no atom moved, in r²SCAN0, which has 25% exact exchange at every range, with the rest of exchange and correlation from r²SCAN."], "in_general": "Bands and any moments are made self-consistent in the hybrid from the ground state's magnetic order, with atoms held and without spin–orbit coupling. The less a crystal screens, the more exact exchange it needs. In our tests against 125 nonmagnetic solids' measured gaps, HSE06 was mostly nearer where PBE0 gave under 5 eV, which averaged 0.5 too wide. PBE0 was nearer above. Beyond 6.5 eV both fell short. The DFT code gives the levels and the moments, and our own scripts find the band edges among them.", "caveats": ["The 4f electrons of Nd are held in the core, so these bands lack their levels, some of which may really lie inside a gap.", "Our PAW files hold the 4f electrons of Nd in the core, as those of a trivalent ion, so its 4f moments and levels are left out unless a method treats that shell by name."]}, "notes": ["The DFT code calculated the crystal as relaxed in r²SCAN, with no atom moved, in r²SCAN0, which has 25% exact exchange at every range, with the rest of exchange and correlation from r²SCAN.", "The 4f electrons of Nd are held in the core, so these bands lack their levels, some of which may really lie inside a gap."], "values": {"band_gap_by_r²SCAN0_in_eV": 4.07}, "structure": {"cell": {"a": 10.209, "c": 28.038}, "sites": [["Nd", "8b", -0.0006, 0.2346, 0.3007], ["Nd", "8b", 0.0099, 0.3482, 0.4476], ["Nd", "8b", 0.057, 0.7262, 0.5934], ["Nd", "8b", 0.0599, 0.2748, 0.5892], ["In", "8b", 0.0118, 0.7951, 0.4537], ["Sb", "8b", 0.0093, 0.1368, 0.8065], ["S", "4a", 0.1949, 0.1949, 0], ["S", "4a", 0.8189, 0.8189, 0], ["S", "8b", -0.0017, 0.4968, 0.7821], ["S", "8b", 0.0048, 0.6013, 0.4016], ["S", "8b", 0.0042, 0.9854, 0.398], ["S", "8b", 0.0133, 0.1729, 0.7119], ["S", "8b", 0.0213, 0.812, 0.7], ["S", "8b", 0.1755, 0.7015, 0.8737], ["S", "8b", 0.1881, 0.2984, 0.3721], ["S", "8b", 0.1974, 0.7987, 0.9928]], "relaxed_in": "r²SCAN", "starting_structure": "a measured one from the Crystallography Open Database"}, "notes_on_the_results": {"notes": ["Band gap (r²SCAN0): 4.07 eV, direct, at Γ. r²SCAN's own gap is 2.59 eV, and direct."]}, "run_times": {"this_calculation": ["r²SCAN0 single point with band energies (120 atoms, 4 k-points, bands at 1 k-point): 40 min on 32 vCPUs (AMD EPYC)."]}}